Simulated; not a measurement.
{"reaction": "Si(CH2tBu)F3 → SiF3 + CH2tBu", "what": "Loss of CH2tBu from trifluoro(neopentyl)silane as a radical, in the gas", "ligands": {"CH2tBu": "neopentyl"}, "about": "Each species is calculated as one uncharged molecule in vacuum, in its lowest form found, whatever its form in a real solid, liquid or vapour. Molecules are chosen to fill series, and some have never been made.", "series": ["Loss of X from SiF3X as a radical, in the gas", "Loss of CH2tBu from Si(CH2tBu)Z3 as a radical, in the gas"], "method": {"program": "The DFT code, in Gaussian basis sets, with all electrons and scalar relativity (X2C).", "structures": "Shapes, conformers and spins were searched with the learned potential OrbMol-v2. The lowest few of each spin were then relaxed in PBE0-D3(BJ), which also gave the harmonic vibrations. That used x2c-TZVPPall on C and H, and the energies' basis on other atoms.", "energies": "Single points on those structures, each with a search for lower electronic states, in x2c-TZVPPall (quadruple zeta from K on) with added diffuse functions, and with no counterpoise correction. Open shells are unrestricted, and so is a singlet where that lowers it. Each species has the spin that is lowest in ωB97M-V, which is the main method. ωB97M(2) is a double hybrid.", "CCSD(T)": "On restricted Hartree–Fock orbitals, in x2c-TZVPPall, plus MP2's change on going to x2c-QZVPPall with added diffuse functions. Hf to Hg instead have cc-pwCVTZ-PP and cc-pwCVQZ-PP, with core potentials. The valence is correlated, with any shells just under it, and the rest is frozen. It isn't extrapolated to a complete basis.", "thermal_terms": "An ideal gas at 1 bar, of rigid rotors with PBE0-D3(BJ)'s unscaled harmonic vibrations. The entropy of modes under about 100 cm⁻¹ is damped by Grimme's formula. Only one conformer counts, so entropies and free energies of floppy molecules are rough. All the methods share these terms, and the spin–orbit shift.", "charges_and_bond_orders": "Intrinsic charges and spin populations come from the DFT code's own form of intrinsic atomic orbitals, and bond orders are Wiberg–Mayer indices in similar orbitals.", "spin_orbit_coupling": "Only degenerate radicals' first-order lowering is counted, from their PBE0 orbitals, or for a free atom from the DFT code's built-in PBE atom."}, "check_against_measurements": "On 36 measured main-group bond enthalpies (nearly all to H, halogens or alkyls, and none of them to Ga or In), ωB97M-V is off by a mean of 10 kJ/mol (3.1%), and passes the marks that were set beforehand. Its changes between like molecules are 18% off, and 40 of the 40 clear ones have the right sign. The other methods' mean errors are PBE0-D3(BJ) 4.7% on 39, r²SCAN-D4 5.4% on 39, ωB97M(2) 3.3%, CCSD(T) 3.3% on 38. Cases that the two ωB97M functionals were probably fitted to don't count for those.", "check_of_the_search": "Of 139 random reactions that were searched again, with 2.5 times the effort and other random starts, 0 of 263 species and 2 of 32 saddles came out over 4 kJ/mol lower. The largest fall in a barrier was 41 kJ/mol (13%). The reaction enthalpies moved by a mean of 0.1 kJ/mol (0.04%). That leaves out 1 whose repeat hadn't ended.", "products_less_reactants": {"enthalpy_at_298_K_kJ_per_mol": {"ωB97M-V": 421.0, "PBE0-D3(BJ)": 396.8, "r²SCAN-D4": 380.7, "ωB97M(2)": 416.2, "CCSD(T)": 412.5}, "agreement": "The 5 values agree on its sign. They span 40 kJ/mol, or 10% of ωB97M-V's.", "its_parts_kJ_per_mol": {"ωB97M-V electronic energy": 435.3, "spin–orbit shift": 0.0, "PBE0-D3(BJ) zero-point energy": -17.5, "heating to 298 K": 3.2}, "PBE0-D3(BJ)_entropy_at_298_K_J_per_mol_K": 193, "ωB97M-V_Gibbs_energy_at_1_bar_kJ_per_mol": {"298 K": 364, "500 K": 323, "700 K": 283}, "D3(BJ)_dispersion's_part_of_PBE0's_value_kJ_per_mol": 13.0}, "the_broken_bond_in_PBE0-D3(BJ)": {"ligand": "CH2tBu", "distances_Å": {"Si–C": 1.838}, "bond_order": 0.86, "relaxed_force_constant_N_per_m": 314, "ligand's_intrinsic_charge_e": -0.26, "ligand's_Bader_charge_e": -0.64, "electronic_energy_to_part_the_unrelaxed_fragments_kJ_per_mol": 448, "their_relaxation_afterwards_kJ_per_mol": {"the rest": -1, "the ligand": -36}}, "ceilings_on_the_rate": {"method": "A rough ceiling, as no path was searched: the equilibrium constant, times the rate at which the two products would rejoin if every collision of hard spheres 5 Å across did so, and at most kT/h. A barrier to rejoining, a change of spin or the need to line up makes the real rate lower, perhaps by powers of ten. It's the forward rate alone, in the high-pressure limit, so a small molecule at a reactor's pressure can be far slower, and a surface far faster. The rates aren't checked against measurements, and an error of 10 kJ/mol changes one 8-fold at 300 °C. The methods share their entropies, whose error can be tenfold too, and isn't in the spread.", "200 °C": {"log10_of_the_rate_per_s": {"ωB97M-V": -26.5, "PBE0-D3(BJ)": -23.8, "r²SCAN-D4": -22.0, "ωB97M(2)": -25.9, "CCSD(T)": -25.5}, "spread_across_methods_in_powers_of_ten": 4.4, "in_ωB97M-V": {"set_by": "the products' parting", "ΔH_kJ_per_mol": 421, "log10_of_the_prefactor_of_exp(−ΔH/RT)_per_s": 20.0}}, "300 °C": {"log10_of_the_rate_per_s": {"ωB97M-V": -18.3, "PBE0-D3(BJ)": -16.1, "r²SCAN-D4": -14.7, "ωB97M(2)": -17.9, "CCSD(T)": -17.6}, "spread_across_methods_in_powers_of_ten": 3.7, "in_ωB97M-V": {"set_by": "the products' parting", "ΔH_kJ_per_mol": 420, "log10_of_the_prefactor_of_exp(−ΔH/RT)_per_s": 20.0}}, "400 °C": {"log10_of_the_rate_per_s": {"ωB97M-V": -12.6, "PBE0-D3(BJ)": -10.8, "r²SCAN-D4": -9.5, "ωB97M(2)": -12.3, "CCSD(T)": -12.0}, "spread_across_methods_in_powers_of_ten": 3.1, "in_ωB97M-V": {"set_by": "the products' parting", "ΔH_kJ_per_mol": 419, "log10_of_the_prefactor_of_exp(−ΔH/RT)_per_s": 19.9}}}, "species": [{"species": "Si(CH2tBu)F3", "name": "trifluoro(neopentyl)silane", "formula": "C5H11F3Si", "spin": "singlet", "starts_relaxed": {"by the learned potential": 24, "by DFT, until clearly higher": 2}, "in_PBE0-D3(BJ)": {"bonds_to_the_centre": [{"ligand": "CH2tBu", "count": 1, "distances_Å": {"Si–C": 1.838}, "bond_order": 0.86, "relaxed_force_constant_N_per_m": 314, "ligand's_intrinsic_charge_e": -0.26}, {"ligand": "F", "count": 3, "distances_Å": {"Si–F": 1.581}, "bond_order": 0.68, "relaxed_force_constant_N_per_m": 559, "ligand's_intrinsic_charge_e": -0.55}], "angles_degrees": {"C–Si–F": [110, 112, 114], "F–Si–F": [106, 107]}, "centre's_charge_e": {"intrinsic": 1.92, "Bader": 3.2}, "dipole_moment_D": 2.75, "highest_filled_level_eV": -9.14, "orbital_gap_eV": 8.77, "zero_point_energy_kJ_per_mol": 419.0, "entropy_at_298_K_J_per_mol_K": 430, "strongest_harmonic_infrared_bands_[cm⁻¹,km/mol]": [[882, 177], [954, 260], [966, 71], [3116, 70], [3122, 51]], "atoms_Å": "Si 0.000 0.000 0.000; C -0.619 2.845 1.434; C -1.638 2.384 0.395; C -2.808 1.695 1.092; C -2.160 3.598 -0.370; C -0.984 1.424 -0.619; H 0.254 3.301 0.961; H -0.269 2.015 2.054; H -1.065 3.585 2.101; H -2.484 0.823 1.663; H -3.295 2.385 1.784; H -3.556 1.366 0.367; H -2.879 3.300 -1.136; H -1.344 4.133 -0.862; H -2.659 4.295 0.307; H -1.749 1.022 -1.292; H -0.294 1.985 -1.261; F 1.418 0.437 0.547; F -0.694 -0.819 1.162; F 0.269 -1.022 -1.176"}}, {"species": "SiF3", "name": "silicon trifluoride", "formula": "F3Si", "spin": "doublet", "⟨S²⟩_in_ωB97M-V": 0.751, "starts_relaxed": {"by the learned potential": 16, "by DFT, until clearly higher": 3}, "in_PBE0-D3(BJ)": {"bonds_to_the_centre": [{"ligand": "F", "count": 3, "distances_Å": {"Si–F": 1.581}, "bond_order": 0.73, "relaxed_force_constant_N_per_m": 555, "ligand's_intrinsic_charge_e": -0.54}], "angles_degrees": {"F–Si–F": [108]}, "centre's_charge_e": {"intrinsic": 1.63, "Bader": 2.55}, "centre's_intrinsic_spin_population": 0.83, "dipole_moment_D": 1.11, "highest_filled_level_eV": -7.92, "orbital_gap_eV": 4.48, "zero_point_energy_kJ_per_mol": 22.1, "entropy_at_298_K_J_per_mol_K": 283, "strongest_harmonic_infrared_bands_[cm⁻¹,km/mol]": [[282, 20], [399, 58], [826, 75], [954, 371]], "atoms_Å": "Si 0.000 0.000 0.000; F -1.015 0.765 0.940; F -0.079 0.652 -1.438; F 1.459 0.234 0.562"}}, {"species": "CH2tBu", "name": "neopentyl radical", "formula": "C5H11", "smiles": "[CH2]C(C)(C)C", "spin": "doublet", "⟨S²⟩_in_ωB97M-V": 0.753}], "run_times": ["search over shapes, conformers and spins, with the learned potential OrbMol-v2, 3 runs (4 to 20 atoms): 27 to 60 s each on 4 vCPUs (AMD EPYC).", "PBE0-D3(BJ) relaxations and vibrations, in the DFT code (20 atoms): 130 s on 8 vCPUs (AMD EPYC).", "single points in four functionals, with PBE0's charges and bond orders, in the DFT code (20 atoms): 133 s on 8 vCPUs (Intel Xeon).", "PBE0-D3(BJ) relaxations and vibrations, in the DFT code, 2 runs (4 to 16 atoms): 34 to 80 s each on 4 vCPUs (AMD EPYC).", "single points in four functionals, with PBE0's charges and bond orders, in the DFT code, 2 runs (4 to 16 atoms): 13 to 75 s each on 4 vCPUs (AMD EPYC).", "CCSD(T) in a triple-zeta basis, and MP2 in a quadruple-zeta one, in the DFT code, 2 runs (16 to 20 atoms): 175 to 1,159 s each on 16 vCPUs (AMD EPYC, Intel Xeon).", "CCSD(T) in a triple-zeta basis, and MP2 in a quadruple-zeta one, in the DFT code (4 atoms): 16 s on 4 vCPUs (AMD EPYC).", "PBE0-D3(BJ) single points of the two unrelaxed fragments, in the DFT code (4 atoms): 5 s on 4 vCPUs (AMD EPYC)."]}